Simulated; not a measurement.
{"formula": "Ac2BiIrO8", "space_group": "P-1", "property": "effective masses", "method": {"name": "r²SCAN without spin–orbit coupling or phonons, as the bare bands' conductivity masses, averaged over each edge's carriers at 300 K", "program": "The DFT code and BoltzTraP2 26.3.1"}, "notes": ["A carrier's mass is the harmonic mean over directions.", "The distance to the next band is the least at one k-point, among the states within 0.1 eV of the edge.", "Spin–orbit coupling on its heavy atoms can change the masses markedly.", "The moments are held in their order, which a real crystal may have lost at 300 K. Another order, even of nearly the same energy, can halve or double a heavy mass.", "Values are capped at 50 mₑ. A heavier mass is only rough, and the interpolation's noise can make it far too light.", "The remaining notes are on the crystal's structure and ground state.", "The magnetic orders were compared without spin–orbit coupling, which is strong on Ir, and can change which is lowest.", "r²SCAN can choose the wrong magnetic order, or give one to a crystal that really has none."], "caution": "Some of these results are doubtful; see the notes after them.", "values": {"electron_mass_mₑ": 27, "electron_masses_by_direction_mₑ": {"at 25° from [11−1]": 18, "at 24° from the normal to the bc plane": 30, "at 14° from [011]": 46}, "electron_density_of_states_mass_mₑ": 10, "effective_density_of_conduction_states_at_300_K_per_cm3": 8.2e+20, "distance_to_the_next_conduction_band_of_its_spin_eV": 0.13, "hole_mass_mₑ": 11, "hole_masses_by_direction_mₑ": {"at 3° from [1−10]": 4.7, "at 20° from [10−1]": 27, "at 6° from [111]": "over 50"}, "hole_density_of_states_mass_mₑ": 10, "effective_density_of_valence_states_at_300_K_per_cm3": 7.9e+20, "distance_to_the_next_valence_band_of_its_spin_eV": 0.11}, "structure": {"cell": {"a": 5.391, "b": 6.284, "c": 6.442, "alpha": 75.87, "beta": 75.69, "gamma": 70.29}, "sites": [["Bi", "1a", 0, 0, 0], ["Ac", "2i", 0.3831, 0.3525, 0.3096], ["Ir", "1b", 0, 0, 0.5], ["O", "2i", 0.2141, 0.0669, 0.2082], ["O", "2i", 0.2016, 0.6811, 0.5297], ["O", "2i", 0.2298, 0.06, 0.6647], ["O", "2i", 0.2557, 0.6692, 0.0175]], "relaxed_in": "r²SCAN", "starting_structure": "a calculated one from the Alexandria database"}, "ground_state": {"method": "r²SCAN", "program": "dft", "energy_above_hull_meV_per_atom": 8, "magnetic_order": "antiferromagnetic"}, "notes_on_the_results": {"notes": ["Holes: 4.71 mₑ at 3° from [1−10], 27.0 at 20° from [10−1] and 62 at 6° from [111], with a harmonic mean of 11.3. Their density-of-states mass, with all bands and valleys, is 9.98 mₑ. At the edge's own wavevector, the next band of its spin lies 0.29 eV lower. Among the states within 0.1 eV of the edge, that vertical distance falls to about 0.11 eV.", "The gap of these bands, 0.94 eV, is well under HSE06's, 2.20, so their edges may be other states than the real ones, or have other shapes.", "The magnetic cell is twice as large as the crystal's primitive cell. That folds the bands, so the next band can be the same one, brought from another wavevector.", "The remaining notes are on the crystal's structure and ground state.", "Without a U, the gap in r²SCAN of a compound with moments on an open d shell can be several times too narrow."], "on_the_method": {"known_error": "We have no test on magnets or on bands as narrow as its electrons' and holes', whose masses depend strongly on the functional, and whose real carriers often hop as small polarons."}}, "run_times": {"this_property": ["r²SCAN single point with band energies, 5 runs (24 atoms, 120 k-points, spin-polarised): from 94 s to 5.9 min (both of those: bands at 320 k-points) on 16 vCPUs, summing to 15 min.", "BoltzTraP2, band interpolation and Boltzmann transport (24 atoms, 12 bands, 283 irreducible k-points): 8 s on 4 vCPUs (AMD EPYC).", "Together these used 4.0 vCPU-hours."]}}